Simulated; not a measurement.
{"material": "amorphous Al₅₆Si₂₃Ca₂₁ oxide", "nominal_atomic_percent": {"Al": 22.31, "Ca": 8.37, "O": 60.16, "Si": 9.16}, "how_its_cells_were_made": "The learned potential PET-MAD-S 1.6 cooled 6 melts of about 98 atoms (starting temperature 3500 to 4300 K) at 78 to 95 K/ps, with its pressure corrected to DFT's, to 45% of their starting temperature, and then to 300 K in a few ps. VASP, in r²SCAN+rVV10 without spin, then relaxed each glass's atoms and volume at 0 K. Springs kept the hot anions from pairing. So fast a quench leaves more disorder than a real glass has, and the composition may really crystallise or unmix.", "cells": 6, "density": {"method": "The volume that VASP's r²SCAN+rVV10 gave after the learned potential's quench.", "known_error": "It was 4% from the measured density (root mean square) in 45 oxide glasses and dense films.", "g_per_cm3": 2.81}, "thermal_conductivity": {"method": "Calculated by the harmonic theory of Allen and Feldman, in r²SCAN+rVV10 without spin, by our plane-wave PAW DFT code. That relaxed each cell's atoms again at its volume, to 0.003 eV/Å, and found its force constants by perturbation theory, at 500 eV and Γ. They were interpolated to 4×4×4 wavevectors, with the long-ranged forces of the Born charges. A mode's diffusivity sums its couplings to the others by the heat flux, and we gave that sum's delta function a Gaussian's standard deviation of 1.4 to 1.5 meV, which is four spacings of the lower half of the modes. The modes have Bose–Einstein statistics, and the structure is frozen at every temperature. Anharmonicity, the long free paths of sound waves, any electrons' heat and a film's interfaces are left out.", "known_error": "It usually reads low, and it failed its check on films. For about 55 bulk oxide glasses at room temperature, it gave a median 0.8 of the measured value, and 0.65 to 1.1 for eight in ten. About a quarter of those were measured as diffusivities, which we multiplied by our own heat capacities. For 19 oxide and nitride films the median was 0.8 too, but that range was 0.5 to 1.6, and it predicted the changes between one laboratory's films no better than assuming none. In–Zn and In–Ga–Zn oxides read 0.45 to 0.75, and no oxide of Hf or Zr could be checked. Other temperatures are nearly unchecked, and the cold values can be much lower still, as Si₃N₄'s was at 100 K.", "numerical_tests": "In tests on three to fourteen oxide cells each, other k-points, a higher cutoff or HSE06 moved the value at 300 K by under 2%. Twice the atoms moved Al₂O₃'s by 2%, and SiO₂'s by −1 ± 8%. VASP's force constants, with our own sum, agreed within 3% in two cells.", "cautions": ["Some of these results are doubtful; see the notes after them."], "at_300_k_w_per_m_k": 1.03, "its_standard_error_over_the_cells": 0.02, "by_cell_at_300_k_w_per_m_k": {"1": 1.06, "2": 1.12, "3": 1.04, "4": 1.05, "5": 0.958, "6": 0.981}, "thermal_diffusivity_at_300_k_mm2_per_s": 0.485, "by_temperature_w_per_m_k": {"100 K": 0.482, "150 K": 0.697, "200 K": 0.848, "250 K": 0.955, "300 K": 1.03, "400 K": 1.13, "500 K": 1.19, "600 K": 1.23}, "notes_on_the_results": {"cautions": ["In cell 2, halving or doubling the Gaussian changes the value at 100 K by 12%."]}}, "minimum_thermal_conductivity": {"method": "Cahill and Pohl's formula, for comparison, with the speeds of sound from Voigt's averages of VASP's r²SCAN+rVV10 elastic constants. For those a learned potential proposed how the ions follow a strain.", "known_error": "For about 75 oxides and nitrides, the value at 300 K was a median 1.0 times the measured one, and 0.7 to 1.6 for eight in ten. Such cells' Young's moduli average about a fifth under the measured ones, so the speeds are probably a tenth low.", "longitudinal_and_transverse_speeds_km_per_s": [6.54, 3.63], "at_300_k_w_per_m_k": 1.2, "at_high_temperature_w_per_m_k": 1.4}, "thermodynamics": {"method": "Our harmonic sums over the same r²SCAN+rVV10 modes of our DFT code, at constant volume.", "known_error": "They weren't checked against measurements. They leave out anharmonicity, expansion, the glass transition and the configurational entropy.", "heat_capacity_j_per_g_k": {"100 K": 0.263, "150 K": 0.425, "200 K": 0.56, "250 K": 0.67, "300 K": 0.758, "400 K": 0.882, "500 K": 0.961, "600 K": 1.01}, "vibrational_entropy_at_300_k_j_per_k_and_mole_of_atoms": 15.1, "zero_point_energy_mev_per_atom": 89.2}, "vibrations": {"method": "Our sums over the same harmonic r²SCAN+rVV10 modes and Allen–Feldman diffusivities of our DFT code, with the cells pooled. A participation ratio is 1 where all atoms share a mode's energy equally.", "known_error": "They weren't checked against measurements. In four cells of various glasses, VASP's wavenumbers agreed within about 5 cm⁻¹ (root mean square). So small a cell describes the lowest band poorly, and overstates a localised mode's participation ratio.", "columns": ["per cent of the modes", "their mean diffusivity in mm²/s", "per cent of the conductivity at 300 K", "their mean participation ratio at Γ", "per cent of the infrared intensity at Γ, by the Born charges of every cell"], "by_wavenumber_per_cm": {"0 to 100": [4.6, 0.931, 13.4, 0.3, 0.8], "100 to 200": [14.0, 0.651, 27.3, 0.41, 2.8], "200 to 300": [14.7, 0.562, 23.2, 0.46, 5.1], "300 to 400": [13.8, 0.456, 15.8, 0.47, 8.4], "400 to 500": [11.5, 0.359, 9.0, 0.45, 9.9], "500 to 600": [8.7, 0.28, 4.5, 0.36, 8.5], "600 to 700": [8.1, 0.252, 3.0, 0.31, 11.7], "700 to 800": [7.2, 0.194, 1.7, 0.23, 13.1], "800 to 900": [6.2, 0.163, 0.9, 0.14, 15.2], "900 to 1000": [6.3, 0.169, 0.7, 0.14, 12.8], "1000 to 1100": [3.8, 0.192, 0.4, 0.1, 9.1], "1100 to 1200": [1.0, 0.159, 0.1, 0.05, 2.4], "1200 to 1300": [0.1, 0.033, 0.0, 0.02, 0.2]}}, "dielectric_response": {"method": "Perturbation theory in r²SCAN+rVV10 by our DFT code, on a shifted 2×2×2 mesh, with the ions' part from the harmonic modes at Γ. One soft mode can dominate that part in a cell, so these are medians over every cell.", "known_error": "These weren't themselves checked against measurements. In 356 oxide cells both constants were a median 2% above those of a method in VASP, whose static constant erred by about 25% against measured oxides. That one was 1.6 to 1.8 times too high for five of nine films with much La or Zr, and only 0.4 to 0.6 of the four highest measured constants, those of Nb₂O₅, SrTa₂O₆, LaLuO₃ and a bismuth borate.", "electronic_dielectric_constant": 2.63, "static_dielectric_constant": 7.78, "mean_born_charges_e": {"Al": 2.62, "Ca": 2.36, "O": -1.77, "Si": 3.05}}, "run_times": ["r²SCAN+rVV10 relaxation, perturbation theory with a field and Allen–Feldman sums in our DFT code, 6 runs (98 to 100 atoms): 313 to 401 s each on 16 vCPUs (AMD EPYC)."]}